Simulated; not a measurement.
{"formula": "P4S3", "space_group": "Pnma", "property": "relaxed structure and ground state", "method": {"name": "r²SCAN-L", "program": "VASP 6.6.1", "in_general": "The crystal is relaxed with density functional theory in VASP, a plane-wave PAW code, using r²SCAN-L, a meta-GGA functional that takes the density's Laplacian in place of the orbitals' kinetic energy, with spin. DFT starts from a learned potential's guess (PET-MAD or PET-OMat) where that lies near the starting structure, and from the starting structure too where the guess goes far. A few collinear magnetic orders are tried wherever a moment survives, and the relaxation keeps the starting symmetry unless such an order lowers it. All this is at 0 K, for perfectly ordered crystals, without zero-point energy, spin–orbit coupling, a Hubbard U or long-range dispersion forces. VASP gives the energies, forces and stresses, and our own optimiser moves the atoms and the cell, with the stress corrected for the finite cutoff. With moments it converges badly in VASP at these settings. In our tests on 16 small magnets a tenth of its runs failed, and only four crystals had a result after four or more hours on 16 CPUs. Four elements that it doesn't take here converged in it to energies that seem too low by over 0.1 eV per atom, and a compound could do the same.", "caveats": ["In our tests this functional took one or more elements, which it isn't run on, to energies that seem too low by over 0.1 eV per atom. A compound could do the same."]}, "structure": {"cell": {"a": 10.66, "b": 9.767, "c": 14.181}, "sites": [["P", "4c", 0.0215, 0.25, 0.0086], ["P", "4c", 0.0761, 0.25, 0.2378], ["P", "4c", 0.2072, 0.25, 0.6805], ["P", "4c", 0.4669, 0.25, 0.9669], ["P", "8d", 0.045, 0.1352, 0.7439], ["P", "8d", 0.2289, 0.1348, 0.1623], ["S", "4c", 0.1655, 0.25, 0.5357], ["S", "4c", 0.4281, 0.25, 0.3596], ["S", "8d", 0.066, 0.5846, 0.3731], ["S", "8d", 0.1472, 0.0853, 0.0322]], "relaxed_in": "r²SCAN-L", "starting_structure": "a calculated one from the Materials Project", "before_relaxation": {"space_group": "Pnma", "cell": {"a": 10.702, "b": 9.864, "c": 14.258}, "sites": [["P", "4c", 0.0228, 0.25, 0.0097], ["P", "4c", 0.0797, 0.25, 0.2358], ["P", "4c", 0.208, 0.25, 0.6789], ["P", "4c", 0.4683, 0.25, 0.965], ["P", "8d", 0.048, 0.137, 0.7428], ["P", "8d", 0.2301, 0.1366, 0.16], ["S", "4c", 0.1651, 0.25, 0.5357], ["S", "4c", 0.4315, 0.25, 0.3595], ["S", "8d", 0.0634, 0.5868, 0.3724], ["S", "8d", 0.1475, 0.0875, 0.0318]]}}, "values": {"volume_Å3_per_atom": 26.37, "density_g_per_cm3": 1.98, "formation_energy_eV_per_atom": -0.162, "band_gap_eV": 2.66, "least_direct_gap_eV": 2.67, "magnetic_order": "none"}, "notes_on_the_results": {"notes": ["Relaxed P₄S₃: space group Pnma, 56 atoms in the primitive cell, 26.37 Å³ per atom, 1.98 g/cm³", "Neighbours: P1 and P4 have 3 S at 2.12 Å. P2, P3, P5 and P6 have 1 S at 2.10 Å and 2 P at 2.24 to 2.25 Å. S1, S2, S3 and S4 have 2 P at 2.10 to 2.12 Å (103° apart).", "The strongest bonds, judged by their lengths, form separate P₄S₃ groups, and the shortest contact between those is S–S at 3.67 Å.", "DFT ends in this structure both from the starting structure and from a learned potential's guess.", "Formation energy: −0.162 eV per atom, from black P (space group Cmce; measured enthalpies usually start from red P or else from white P, which lies higher) and orthorhombic S₈ (space group Fddd).", "Magnetism: no moments survive from a start with parallel spins.", "Band gap (r²SCAN-L): 2.66 eV, indirect, from Γ to a point near k = (0, 0.22, 0). At their nearest, the two edges' k-points lie 0.14 Å⁻¹ apart. The least direct gap is 2.67 eV, at Γ. Here k is in the reciprocal axes of the conventional cell."]}, "run_times": {"this_calculation": ["The learned potential PET-MAD, first guess at the structure, which DFT may not use (56 atoms): 13 s on 4 vCPUs (Intel Xeon).", "VASP, r²SCAN-L single point, 2 runs (56 atoms, 4 k-points, spin-polarised, light settings): 7.7 to 13 min each on 16 vCPUs.", "The learned potential PET-OMat, finite-difference Hessian to precondition DFT's relaxation, 3 runs (56 atoms): 11 to 12 s each on 4 vCPUs, summing to 35 s.", "VASP, r²SCAN-L relaxation, 2 runs (56 atoms, 4 k-points): 16 min (3 steps) and 49 min (9 steps) on 16 vCPUs.", "VASP, r²SCAN-L relaxation (56 atoms, 3×3×3 k-mesh, 3 steps): 16 min on 32 vCPUs (AMD EPYC).", "VASP, r²SCAN-L single point with band energies (56 atoms, 8 k-points, bands at 49 k-points): 37 min on 16 vCPUs (AMD EPYC).", "Together these used 41 vCPU-hours."]}}